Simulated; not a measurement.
{"formula": "La6Pt5Cu", "space_group": "P-1", "property": "plasma frequency and Fermi velocity", "method": {"name": "r²SCAN", "program": "The DFT code and BoltzTraP2 26.3.1", "known_error": "In our tests on 28 metals, its plasma frequencies missed the measured ones by 13% in the median and were mostly too high, most of all in the magnets Fe and FeSn, at 1.7 and 2.6 times the measured."}, "notes": ["BoltzTraP2 interpolated the bands from 8317 irreducible k-points. The sums over the Fermi surface are at 300 K, without spin–orbit coupling. The plasma frequency is Drude's, unscreened. All electrons are taken to have one mean free path λ, which isn't calculated. Correlations that make electrons heavier are left out."], "values": {"plasma_frequency_eV": 2.96, "rms_fermi_velocity_1e5_m_per_s": 3.57, "resistivity_times_mean_free_path_1e-16_ohm_m2": 21.5, "lowest_plasma_frequency_eV": 2.79, "highest_plasma_frequency_eV": 3.12, "resistivity_times_mean_free_path_along_best_axis_1e-16_ohm_m2": 19.4, "resistivity_times_mean_free_path_along_worst_axis_1e-16_ohm_m2": 24.2}, "structure": {"cell": {"a": 5.595, "b": 7.886, "c": 7.939, "alpha": 101.29, "beta": 105.55, "gamma": 110.43}, "sites": [["La", "2i", 0.095, 0.775, 0.2815], ["La", "2i", 0.3015, 0.9449, 0.7661], ["La", "2i", 0.3829, 0.4172, 0.2319], ["Pt", "1a", 0, 0, 0], ["Pt", "2i", 0.2149, 0.636, 0.9361], ["Pt", "2i", 0.3005, 0.1904, 0.5042], ["Cu", "1g", 0, 0.5, 0.5]], "relaxed_in": "r²SCAN", "starting_structure": "a calculated one from the Alexandria database"}, "ground_state": {"method": "r²SCAN", "program": "dft", "energy_above_hull_meV_per_atom": 104, "magnetic_order": "none"}, "notes_on_the_results": {"notes": ["The plasma frequency is 3.12 eV at 14° from [1−11], 2.96 at 15° from [111] and 2.79 at 21° from a, with a root mean square of 2.96. On their own k-mesh, these sums have 0.66 states per eV and atom at the Fermi level.", "The resistivity times λ is 19.4 × 10⁻¹⁶ Ω m² at 18° from b, 21.4 at 20° from the normal to the ab plane and 24.2 at 18° from a, with a harmonic mean of 21.5."]}, "run_times": {"this_property": ["r²SCAN single point with band energies, 21 runs (12 atoms, 175 k-points): from 28 s (bands at 320 k-points) to 2.3 min (bands at 924 k-points) on 16 vCPUs, summing to 26 min.", "BoltzTraP2, band interpolation and Boltzmann transport, 4 runs (12 atoms, 8 bands): from 2 s (146 irreducible k-points) to 37 s (2,933 irreducible k-points) on 4 vCPUs (AMD EPYC), summing to 45 s.", "BoltzTraP2, band interpolation and Boltzmann transport (12 atoms, 8 bands, 8,317 irreducible k-points): 2.2 min on 32 vCPUs (AMD EPYC).", "Together these used 8.2 vCPU-hours."]}}